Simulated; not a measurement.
{"formula": "V6RhIr", "space_group": "Pm-3", "property": "Bader charges", "method": {"name": "r²SCAN, with Bader's analysis of the density", "program": "our DFT code", "known_error": "In our tests on over 100 crystals, our DFT code's and VASP's mean charges of an element differed by 0.01 e in the median, and by about 0.3 e at most, in perchlorates, where our DFT code's match a calculation with all the electrons."}, "notes": ["A Bader charge is not an oxidation state: in a salt it's usually smaller, and in an alloy it also counts how the atoms share the space.", "Our own script averages the atoms' charges, and gives any maximum of the density on a bond between two like atoms of a non-metal or metalloid to those atoms.", "Electrons between the atoms, as in an electride, count as an atom's unless the density has a maximum there.", "The values leave out spin–orbit coupling."], "values": {"mean_charges_e": {"V": 0.74, "Rh": -2.0, "Ir": -2.44}, "mean_basin_volumes_Å3": {"V": 10.7, "Rh": 20.4, "Ir": 22.6}}, "structure": {"cell": {"a": 4.752}, "sites": [["V", "6f", 0.25, 0, 0.5], ["Rh", "1a", 0, 0, 0], ["Ir", "1b", 0.5, 0.5, 0.5]], "relaxed_in": "r²SCAN", "starting_structure": "a calculated one from the Open Quantum Materials Database"}, "ground_state": {"method": "r²SCAN", "program": "our DFT code", "energy_above_hull_meV_per_atom": 1, "magnetic_order": "none"}, "run_times": {"this_property": ["Our DFT code, r²SCAN single point with Bader charges (8 atoms, 864 k-points): 23 s on 4 vCPUs (AMD EPYC)."]}}